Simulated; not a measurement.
{"formula": "V2Ni5Ir2", "space_group": "P-1", "property": "Mössbauer parameters", "of": {"nucleus": "193Ir"}, "method": {"name": "r²SCAN", "program": "dft", "known_error": "These runs use's own PAW data, which differ from the ground state's."}, "notes": ["Spin–orbit coupling is left out, which can move the gradients at and beside Ir. In our tests it moved some heavy elements' by next to nothing, and Bi's in Bi₂Se₃ by over half.", "Where the asymmetry is near 1, the signs and Vzz's axis say little."], "values": {"sites": {"Ir": {"isomer_shift_mm_per_s": 1.4, "quadrupole_splitting_mm_per_s": 1.38, "Vzz_1e21_V_per_m2": 7.78, "asymmetry": 0.99}}}, "structure": {"cell": {"a": 4.437, "b": 4.445, "c": 5.693, "alpha": 75.53, "beta": 83.08, "gamma": 81.12}, "sites": [["V", "2i", 0.1212, 0.5628, 0.7595], ["Ni", "1a", 0, 0, 0], ["Ni", "2i", 0.2277, 0.1029, 0.5565], ["Ni", "2i", 0.4327, 0.2175, 0.1098], ["Ir", "2i", 0.3189, 0.6709, 0.3223]], "relaxed_in": "r²SCAN", "starting_structure": "a calculated one from the Alexandria database"}, "ground_state": {"method": "r²SCAN", "program": "dft", "energy_above_hull_meV_per_atom": 83, "magnetic_order": "none"}, "notes_on_the_results": {"notes": ["The parameters are for atoms at rest. Velocities are for the γ ray of 73 keV. The splitting has the sign of eQVzz, for the ground level's tabulated quadrupole moment Q of +751 mb (Stone, IAEA, INDC(NDS)-0833, 2021).", "At Ir the asymmetry is so near 1 that the quadrupole splitting and Vzz have no sign.", "By Löwdin's projections in the DFT code, Ir's d orbitals hold 7.99 electrons, and dxy + dx²−y² − (dxz + dyz)/2 − dz² is −0.02, with z along the axis of Vzz. These counts move charge from anions to cations, so they compare only between sites with like neighbours, and to about 0.03 electron. A positive imbalance makes Vzz more positive, but uneven p orbitals, which aren't counted, often outweigh it.", "The isomer shift is against Ir metal, from the density at the nucleus by a straight line that is fitted to the measured shifts of 7 sites. So few sites make the known error itself unsure, and five of them are complex ions, which we calculated in salts of our own choice."]}, "run_times": {"this_property": ["r²SCAN single point with electric field gradients (9 atoms, 3,960 k-points): 3.1 min on 16 vCPUs (Intel Xeon).", "r²SCAN single point with electric field gradients on a coarser k-mesh as a check (9 atoms, 1,764 k-points): 38 s on 16 vCPUs (Intel Xeon).", "r²SCAN single point (9 atoms, 880 k-points): 35 s on 16 vCPUs (AMD EPYC).", "Together these used 69 vCPU-minutes."]}}